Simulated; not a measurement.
{"formula": "HfTiB4", "space_group": "Immm", "property": "optical response and colour of a metal", "method": {"name": "r²SCAN", "program": "dft", "known_error": "In our tests on 21 metals, its reflectance near 633 nm missed the measured one by 4 percentage points in the median, but by 19 to 28 in copper, TiN and AuAl₂, and in an earlier test by 38 in VN."}, "notes": ["The spectrum is that of independent particles, without local fields or spin–orbit coupling. The free electrons' damping isn't calculated, but taken as 0.1 eV. The transitions between bands are smeared by 0.1 eV, and their lifetimes, which would smooth peaks and dips, are left out.", "A reflectance is a flat surface's at normal incidence, and the colour is that of its mirror reflection in daylight. They and ε are means over polarisations. The film is free-standing and has that mean ε, and the sunlight is AM1.5G. The sphere is far smaller than the wavelength, and a value for a range is a mean over photon energy.", "The lowest plasmon is taken as the first energy at which ε₁ rises through zero with an ε₂ under 2, or under 5 if that zero is sharp. The strongest peak of energy loss can lie far higher. Over 8 eV ε₁ often grazes zero, so the plasmon can be many eV wide, and another zero could have counted. Its energy hasn't been tested against measurement."], "caution": "The crystal's structure or ground state is in some doubt; see the notes after the results.", "values": {"unscreened_plasma_energy_of_free_electrons_eV": 4.13, "least_unscreened_plasma_energy_over_polarisations_eV": 3.99, "polarisation_of_plasmon_and_onset": "none, as they are those of the mean ε", "lowest_plasmon_eV": 22.26, "interband_onset_eV": null, "reflectance_percent": {"450 nm": 49, "550 nm": 53, "633 nm": 55, "650 nm": 55}, "permittivity_at_633_nm": {"ε1": 1.2, "ε2": 22}, "interband_ε2": {"0.5 eV": 29, "0.75 eV": 34, "1 eV": 35, "1.25 eV": 33, "1.5 eV": 28, "2 eV": 22, "3 eV": 13, "5 eV": 9.7}, "colour_CIELAB": {"L*": 78, "a*": -1, "b*": 4, "C*": 5}, "sunlight_absorbed_by_an_opaque_piece_percent": 44, "daylight_through_a_10_nm_film_percent": 22, "width_of_hyperbolic_range_eV": 0.0, "absorption_of_a_small_sphere_in_water_um2_per_um3": {"400 to 700 nm": 15, "700 to 1350 nm": 4.5}, "mean_interband_ε2_from_800_to_2500_nm": 33}, "structure": {"cell": {"a": 3.086, "b": 5.339, "c": 6.74}, "sites": [["Hf", "2a", 0, 0, 0], ["Ti", "2c", 0.5, 0.5, 0], ["B", "8l", 0, 0.3335, 0.2482]], "relaxed_in": "r²SCAN", "starting_structure": "a calculated one from the Alexandria database"}, "ground_state": {"method": "r²SCAN", "program": "dft", "energy_above_hull_meV_per_atom": 28, "magnetic_order": "none"}, "notes_on_the_results": {"notes": ["The free electrons' plasma energy is 4.13 eV (4.2 along a, 4.2 along b and 4.0 along c). The mean ε₁ first rises through zero at 0.65 eV, but with an ε₂ of 38 that is too damped to count as a plasmon. The lowest zero that is sharp, or has little loss, is the plasmon at 22.26 eV.", "Up to 8 eV, the mean ε₂ of the transitions between bands has a local peak of 35 at 1.0 eV. It is already over 1 at 0.3 eV, the lowest energy that is looked at, so no onset is given. A clear window, in which it stays under 1 just above the plasmon, is looked for only where the plasmon lies under 5 eV.", "At 633 nm, by axis, ε is 0.77 + 22i along a, −0.17 + 22i along b and 3.1 + 23i along c.", "The absorption of a small sphere of it in water has no strong, clear peak between 0.5 and 5 eV, but rises to 42 μm² per μm³ by 5 eV. The sphere's plasmon needs ε₁ near −3.5 and a small ε₂.", "From 5.35 eV to 8 eV, the highest that is looked at, ε₁ is negative for one polarisation and positive for another, and that is the widest of several such stretches. But to count as hyperbolic it has to be larger in size than ε₂ in both, and no such range is 0.05 eV wide. Within that stretch it comes nearest at 5.66 eV, where ε is 1.6 + 7.6i along a, 1.2 + 6.9i along b and −1.9 + 9.2i along c.", "The remaining notes are on the crystal's structure and ground state.", "Another structure of this formula, one from the Materials Project in space group P6/mmm, lies 15 meV per atom below the crystal."]}, "run_times": {"this_property": ["r²SCAN single point with independent-particle optics (6 atoms, 1,152 k-points, 56 bands, k·p interpolation between the k-points): 37 s on 4 vCPUs (AMD EPYC)."]}}